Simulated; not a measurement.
{"property": "how strain changes a point defect's energies", "host": "fcc Al", "formula": "Al", "defect": "Li on a site of Al", "symbol": "Li_Al", "method": "Plane-wave PAW DFT, in a supercell of 108 sites with 8×8×8 k-points, Methfessel–Paxton smearing of 0.2 eV and the defect's own symmetry, at 0 K and without vibrations, dispersion or spin–orbit coupling. It started on that site and was rattled and relaxed, and no other site was searched. PBEsol relaxed the atoms to 0.005 eV/Å without strain, and to 0.01 at each strain of the series. r²SCAN and RPBE each moved the atoms again, without strain. Each method has its own lattice and elastic constants, and its cutoff's middle is 390 eV in PBEsol, 450 eV in r²SCAN and 390 eV in RPBE. Each relaxed cell was searched for lower electronic states of that symmetry. A strained one starts from the unstrained structure and magnetic order, so another form may come lower under strain. Dipoles come from the stress less the perfect supercell's, averaged over the defect's own symmetry.", "known_error": "On about 4×4×4 k-points the main method (PBEsol, or RPBE in Fe, Co and Ni) missed 63 measured volumes of solutes and vacancies in elemental metals by just over 25% of their mean size on average, with every clear sign right, which narrowly fails a mark that was set beforehand. It was worst in iron and for both vacancies that were checked, whose contractions came out about twice the measured ones. No compound was checked. The series' departures from straight lines depend on the k-mesh, and are unsure.", "definitions": "Strain and stress are positive in tension. The conventional cell's a lies along x and its b in the plane of x and y, and tensors are listed as xx, yy, zz, yz, xz and xy. The elastic dipole is minus the formation energy's slope in the strain, with the atoms' chemical potentials fixed. The relaxation volume is that energy's slope in the pressure, where 1 Å³ is 6.24 meV/GPa. It's the crystal's change of volume at a fixed number of sites. An atom's listed neighbours are only its nearest, and may leave out bonds that are over about a tenth longer. Under biaxial strain the crystal is a film on the named plane with a free face, and under uniaxial stress a bar along the named direction with free sides, both by linear elasticity.", "notes": [], "host_crystal": {"space_group": "Fm-3m", "a_b_c_Å": {"PBEsol": [4.015, 4.015, 4.015], "r²SCAN": [3.994, 3.994, 3.994], "RPBE": [4.065, 4.065, 4.065]}, "volume_per_atom_Å3": {"PBEsol": 16.18, "r²SCAN": 15.93, "RPBE": 16.8}, "bulk_modulus_GPa": {"PBEsol": 82, "r²SCAN": 92, "RPBE": 76}, "elastic_constants_in_PBEsol_GPa": {"C11": 118, "C12": 64, "C44": 36}}, "structure_in_PBEsol": {"point_group_within_0.04_Å": "m-3m", "in_words": "One Li has 12 Al at 2.83 Å, and lies on a site of Al, which in the perfect crystal has 12 neighbours at a mean 2.84 Å.", "nearest_atoms_Å": ["Li 0.00 0.00 0.00", "Al 2.00 2.00 0.00", "Al 2.00 0.00 2.00", "Al 2.00 0.00 -2.00", "Al -2.00 2.00 0.00", "Al -2.00 -2.00 0.00", "Al 0.00 -2.00 -2.00", "Al -2.00 0.00 2.00", "Al 0.00 2.00 2.00", "Al 0.00 -2.00 2.00", "Al 2.00 -2.00 0.00", "Al -2.00 0.00 -2.00", "Al 0.00 2.00 -2.00"]}, "Bader_charges_and_volumes_in_PBEsol": "Li +0.82 e and 3.4 Å³", "elastic_dipole_eV": {"PBEsol": [-0.5, -0.5, -0.5, 0.0, 0.0, 0.0], "r²SCAN": [0.0, 0.0, 0.0, 0.0, 0.0, 0.0], "RPBE": [-0.4, -0.4, -0.4, 0.0, 0.0, 0.0]}, "relaxation_volume_Å3": {"PBEsol": -0.9, "r²SCAN": 0.0, "RPBE": -0.8}, "slopes_of_the_formation_energy": {"meV_per_%_of_biaxial_strain": {"(1 1 1)": {"PBEsol": 5, "r²SCAN": 0, "RPBE": 4}}, "meV_per_%_of_strain_under_uniaxial_stress": {"[1 0 0]": {"PBEsol": 1, "r²SCAN": 0, "RPBE": 1}}}, "agreement_of_the_methods": "Each of the defect's volumes and slopes has 3 methods. Of the 1 that aren't close to zero, they agree on every sign, and their range is a median 97% of the largest size.", "series_in_PBEsol": {"hydrostatic_pressure": {"volume_change_%": [-1.5, 0.0, 1.5], "pressure_GPa": [1.28, 0.0, -1.19], "defect": {"change_in_formation_energy_meV": [-8, 0, 6], "mean_distance_from_Li_to_its_12_nearest_Al_Å": [2.811, 2.825, 2.839]}}, "biaxial_strain_on_(1 1 1)": {"strain_%": [-2.0, -1.0, 0.0, 1.0, 2.0], "stress_GPa": [-3.16, -1.48, 0.0, 1.28, 2.36], "volume_change_per_unit_strain": 1.12, "defect": {"change_in_formation_energy_meV": [0, -2, 0, 10, 18], "mean_distance_from_Li_to_its_12_nearest_Al_Å": [2.802, 2.814, 2.825, 2.836, 2.847]}}, "uniaxial_stress_along_[1 0 0]": {"strain_%": [-1.0, 0.0, 1.0], "stress_GPa": [-0.74, 0.0, 0.73], "volume_change_per_unit_strain": 0.3, "defect": {"change_in_formation_energy_meV": [2, 0, 6], "mean_distance_from_Li_to_its_12_nearest_Al_Å": [2.822, 2.825, 2.828]}}}, "run_times": ["PBEsol relaxation, in the DFT code (108 atoms): 12 s on 16 vCPUs (AMD EPYC).", "PBEsol relaxation and search for lower states of the perfect supercell, in the DFT code (108 atoms): 41 s on 16 vCPUs (AMD EPYC).", "PBEsol relaxation and search for lower states, in the DFT code (108 atoms): 130 s on 16 vCPUs (Intel Xeon).", "PBEsol relaxations and searches for lower states under strain of the perfect supercell, in the DFT code, 3 runs (108 atoms): 75 to 304 s each on 16 vCPUs (AMD EPYC).", "PBEsol relaxations and searches for lower states under strain, in the DFT code, 3 runs (108 atoms): 114 to 1,787 s each on 16 vCPUs (AMD EPYC, Intel Xeon).", "r²SCAN relaxation and search for lower states of the perfect supercell, in the DFT code (108 atoms): 57 s on 16 vCPUs (AMD EPYC).", "r²SCAN relaxation and search for lower states, in the DFT code (108 atoms): 303 s on 16 vCPUs (Intel Xeon).", "RPBE relaxation and search for lower states of the perfect supercell, in the DFT code (108 atoms): 39 s on 16 vCPUs (AMD EPYC).", "RPBE relaxation and search for lower states, in the DFT code (108 atoms): 85 s on 16 vCPUs (AMD EPYC)."]}